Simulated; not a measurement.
{"formula": "MgPtAl2", "space_group": "Cmcm", "property": "orbital make-up of the electronic states", "method": {"name": "r²SCAN, with Löwdin's projections of the states", "program": "our DFT code", "known_error": "In our tests on 61 crystals, our DFT code and VASP agreed within 0.05 eV on a centre and 1 point on a share nine times in ten, but another choice of orbitals often changes a share by 10 to 60% of itself, and typically moves a centre by 0.1 eV, or by 0.3 for an early metal's d and 0.7 for a metal's p."}, "notes": ["Our DFT code projects the states on free atoms' orbitals, made orthogonal by Löwdin's method, and our own script averages over energy, so counts and shares are approximate.", "A shell's centre is the mean energy of the middle 80% of its filled states, over all its element's atoms, and its marks are the means around their 10% and 90% points. Its count includes its share of the bonds, so a formally empty shell has one too.", "Energies are from the Fermi level, and states are counted down to −12 eV, or −17 for Al 3p. A shell may have gaps between its marks, so its centre is a mean and needn't be a level. Weight in a distant band can pull a mark far out, and the centre too.", "Densities of states are of both spins, and are converged to about 5%, except beside narrow peaks and in dips. Those at the Fermi level are averaged over about 0.1 eV, so beside a steep edge they take in its tail.", "The rest of the states lies in shells that aren't named, such as most elements' outer s, or in no orbital, as between the atoms. Most metals' empty p shells aren't projected on, so their neighbours' counts and shares take in part of that weight.", "These states are calculated without spin–orbit coupling, which would split Pt 5d."], "structure": {"cell": {"a": 4.035, "b": 9.259, "c": 7.356}, "sites": [["Mg", "4c", 0, 0.0665, 0.25], ["Pt", "4c", 0, 0.7813, 0.25], ["Al", "8f", 0, 0.3527, 0.0533]], "relaxed_in": "r²SCAN", "starting_structure": "a calculated one from the Alexandria database"}, "values": {"filled_shells": {"Pt 5d": {"electrons_per_atom": 9.1, "centre_eV": -4.36, "lower_mark_eV": -5.8, "upper_mark_eV": -2.8}, "Al 3p": {"electrons_per_atom": 2.5, "centre_eV": -3.58, "lower_mark_eV": -7.5, "upper_mark_eV": -0.6}}, "states_at_the_fermi_level_per_eV_per_atom": 0.32, "mean_states_per_eV_per_atom_in_ranges_from_the_fermi_level": {"−1.5 to 0 eV": 0.36, "−0.3 to 0 eV": 0.32, "0 to 0.3 eV": 0.3, "0 to 1.5 eV": 0.26}, "shares_at_the_fermi_level_percent": {"Al 3p": 61, "Pt 5d": 12, "the rest": 27}, "states_at_the_fermi_level_per_eV_per_atom_of_its_element": {"Pt 5d": 0.16, "Al 3p": 0.39}}, "ground_state": {"method": "r²SCAN", "program": "our DFT code", "energy_above_hull_meV_per_atom": 0, "magnetic_order": "none"}, "notes_on_the_results": {"notes": ["Within 1.5 eV of the Fermi level the density of states, per eV and atom and averaged over about 0.1 eV, is highest (0.42) at −1.05 eV. Within 1.5 eV of the Fermi level it is lowest (0.14) at the upper end of that range."]}, "run_times": {"this_property": ["Our DFT code, r²SCAN single point with density of states (8 atoms, 500 k-points, 2,916-point k-mesh for the density of states): 16 s on 16 vCPUs (AMD EPYC)."]}}